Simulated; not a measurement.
{"formula": "Ca2UF8", "space_group": "I4/mmm", "property": "refractive index and optical absorption", "method": {"name": "r²SCAN+U by independent particles, moved to HSE06's gap, without excitons, local fields, phonons or spin–orbit coupling", "program": "dft", "known_error": "We have no test on magnets, and in our tests on 54 other crystals with direct gaps over 1.2 eV, it missed the refractive index measured below the gap by 3% on average."}, "notes": ["In a magnet one shift for all transitions is crude, and those within an ion's own shell, which colour many such crystals, are missing. Its magnetic order, with its orbitals, has less symmetry than the given structure, and so adds to any difference between polarisations. Domains, or warmth, would average that part out. With uranium, spin–orbit coupling could lower the edge by anything from almost nothing to about 1.2 eV, and no value from this spectrum is corrected for that. If p, d or f levels of uranium form a band edge, spin–orbit coupling mixes them, which can brighten a weak or forbidden transition, though not one that parity forbids, and can shrink the spread between polarisations. r²SCAN+U misplaces the f levels of uranium, so the transitions from or to them are unreliable.", "Spin–orbit coupling, which is left out, splits a partly filled f shell, and may change the gap and this spectrum markedly.", "The onsets share the error of HSE06's gap. We have no test on such magnets, and in our tests on four magnetic dioxides of actinides HSE06 missed the measured gap by 0.3 eV on average.", "Coordinates of k are in the reciprocal axes of the conventional cell.", "The remaining notes are on the crystal's structure and ground state.", "The ground state's moments on uranium are the spins alone, without the orbital moments that spin–orbit coupling brings. The real moments on uranium, and their order, may be quite different, or they may vanish.", "In our tests on UO₂, CeO₂ and CeF₃, the gap in r²SCAN+U was about 1 to 3 eV too narrow (against the measured gaps in Chen and Kaltsoyannis, J. Phys. Chem. C 126, 11426, 2022; Lukens et al., Chemical Science, 2023; and Itoh et al., Journal of Luminescence, 2009).", "With spin–orbit coupling a gap in r²SCAN+U is usually too narrow, so it needn't be nearer the real one than the gap without.", "r²SCAN+U can choose the wrong magnetic order, or give one to a crystal that really has none."], "caution": "The crystal's structure or ground state is in some doubt; see the notes after the results.", "structure": {"cell": {"a": 5.52, "c": 10.901}, "sites": [["Ca", "4d", 0, 0.5, 0.25], ["U", "2a", 0, 0, 0], ["F", "16m", 0.2324, 0.2324, 0.1284]], "relaxed_in": "r²SCAN+U (U = 1 eV on uranium)", "starting_structure": "a calculated one, made by putting other elements into a structure from the Materials Project or the Crystallography Open Database and relaxing it with the learned potential PET-OMat"}, "values": {"refractive_index_at_long_wavelengths": 1.5, "electronic_permittivity": 2.25, "refractive_index_at_589_nm": 1.51, "refractive_index_at_589_nm_by_polarisation": {"across c": 1.5, "along c": 1.52}, "birefringence_at_long_wavelengths": 0.019, "birefringence_at_589_nm": 0.021, "abbe_number": 77, "onset_of_direct_absorption_at_1_per_μm_eV": 6.5, "onset_above_band_gap_eV": 3.04, "onset_of_direct_absorption_at_10_per_μm_eV": 7.0, "direct_absorption_at_589_nm_per_μm": 0, "efficiency_of_an_ideal_solar_cell_0.5_μm_thick_by_direct_absorption_percent": 0.1}, "ground_state": {"method": "r²SCAN+U", "program": "dft", "energy_above_hull_meV_per_atom": 70, "magnetic_order": "ferromagnetic", "kind_of_order_is_decided_in_this_method": false}, "notes_on_the_results": {"notes": ["Every transition is moved up by 1.58 eV, which makes the least direct gap 3.46 eV, as in HSE06. That is also its band gap.", "The transition across r²SCAN+U's least direct gap, at the zone-boundary point k = (0.5, 0, 0.5), is forbidden or nearly so: its Kane energy 2|p|²/m is under 0.01 eV. No transition at that point up to 3.0 eV higher has a mean Kane energy of 1 eV.", "Direct absorption that is under 1 per μm, but can still matter in a thick piece, begins at the least direct gap of 3.46 eV.", "Some polarisation reaches 1 per μm at 6.47 eV, and at 7.06 eV all of them do, a spread of 0.59 eV. By axis, it is first reached at 6.54 eV across c and 6.47 eV along c.", "Up to 10 eV, the mean ε₂, smoothed by 0.1 eV, has peaks of 0.54 at 7.3 eV, 0.66 at 8.3 eV and 0.72 at 9.3 eV.", "The remaining notes are on the crystal's structure and ground state.", "The magnetic order is undecided, since the lowest states are too close to rank with confidence."]}, "run_times": {"this_property": ["HSE06 single point with band energies, 2 runs (11 atoms, 48 k-points, bands at 3 k-points, spin-polarised): 2.5 to 2.8 min each on 16 vCPUs (Intel Xeon).", "PBEsol+U single point, 2 runs (11 atoms, 16 k-points, spin-polarised): 5 to 7 s each on 4 vCPUs (AMD EPYC).", "PBEsol+U search for the lowest filling of the orbitals (11 atoms, 16 k-points, spin-polarised, light settings): 17 s on 4 vCPUs (Intel Xeon Platinum 8488C).", "r²SCAN+U single point with independent-particle optics, 2 runs (11 atoms, 256 k-points, spin-polarised): 2.1 min (1 k-point for the optics, 39 empty bands) and 21 min (58 empty bands, k·p interpolation between the k-points) on 4 vCPUs (Intel Xeon).", "Together these used 3.0 vCPU-hours."]}}